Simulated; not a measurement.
{"property": "migration barrier of a dopant or an impurity", "host": "ZnSe", "host_structure": "zinc-blende", "guest": "Cu", "defect": "interstitial Cu", "charge": 1, "unpaired_electrons": 0, "choice_of_charge": "A rough first look in r²SCAN tried the charges +2, +1 and 0, and set aside +2, for which it had no lowest form that held its carriers. This one was taken as the lowest of the rest over part of the gap. It needn't be the stable one at a given Fermi level.", "definition": "The highest point of the lowest path that was found on which the guest can travel without end in at least one direction, counted from the defect's lowest form (a form is a relaxed local minimum), at a fixed charge and spin. As for diffusion in equilibrium, the path needn't pass through that form, though a guest that starts there has to get out of it first. The guest may take a host atom's site while that atom stays beside it (within 3.3 Å for the lowest form, unless the path has a lower one, and about 4.7 Å on the way, or 0.3 Å more in the larger cell). It leaves out the energy to form the defect, and any trapping at others.", "method": "Plane-wave PAW DFT in our DFT code, on the host's r²SCAN lattice, with the supercell fixed and all atoms free. Forms were relaxed from many starts and joined by climbing-image elastic bands, in r²SCAN at 420 eV, in 64 sites with 2×2×2 k-points. The search then went on from its low forms and hops in 128 sites with one mean-value k-point. In all it took 39 relaxations and 8 bands in r²SCAN. r²SCAN's barrier is from single points on the deciding structures, at 520 eV with 2×2×2 k-points. HSE06's adds to each of those the change from r²SCAN to HSE06 in the 64-site cell, where both relaxed the forms and the bands. HSE06 had no search of its own. The barrier has no spin polarisation. Single points at 420 eV, with the searches' k-points, then tested the lowest form and the highest saddle against r²SCAN's triplet and, if that lay under 2.5 eV above, against a start with opposite spins. Warnings about magnetism can come from those. A charged cell has a uniform background, and no correction, which would nearly cancel in a barrier. There is no zero-point, thermal, spin–orbit or added dispersion term.", "known_errors": "Against measured barriers of interstitials, r²SCAN missed 13 in covalent semiconductors, mostly silicon, by 0.11 eV on average (at worst 0.75 too low); 5 of H, Li and He in TiO₂, SnO₂ and In₂O₃ by 0.42 eV on average (at worst 1.15 too low); and 10 loosely measured ones, most in nitrides, by 0.43 eV on average (at worst 1.15 too low). HSE06 did about as well. None was of a halogen or in HfO₂, ZrO₂ or Al₂O₃, and a measured barrier can include trapping or be along a harder direction. The search can miss a lower form or path. A second one, with other random starts and twice the effort, moved 3 of 97 barriers by over 0.1 eV. VASP, on the same structures, came within 0.02 eV of 18 r²SCAN barriers of closed-shell defects in hosts with a gap, on average, and 0.11 at worst.", "migration_barrier_eV": {"r2SCAN": 0.29, "HSE06": 0.29}, "r2SCAN_barrier_is_for_travel": "in all three dimensions", "directions": {"about": "These are r²SCAN's as relaxed, and those by extent count from form A. Directions and planes are in the conventional cell, and stand for their equivalents, which together may span more dimensions than one path does. All but the lowest had a lighter search, and so are upper bounds.", "r2SCAN_barriers_by_extent_of_travel_eV": {"in all three dimensions": 0.29}}, "path": {"about": "Structures and energies here are r²SCAN's as relaxed, before the final single points, and energies count from form A. A letter stands for all of a form's copies by symmetry, and a hop may be taken either way. Up to five of the lowest forms are listed, with those on the path. Other atoms than those named may lie well off their sites.", "forms": {"A": {"r2SCAN_energy_eV": 0.0, "is": "Cu between the sites. Nearest to the guest are 4 Se at 2.48 to 2.50 Å and 6 Zn at 2.87 to 2.92 Å."}}, "hops": [{"hop": 1, "between": ["A", "A"], "largest_moves": "Cu by 4.0 Å", "r2SCAN_energies_along_it_eV": [0.0, 0.02, 0.06, 0.2, 0.29, 0.24, 0.13, 0.05, 0.03, 0.0], "is_the_highest": true}], "a_sequence_of_hops_that_repeats": [1], "at_the_highest_saddle": "Nearest to the guest are 4 Zn at 2.53 to 2.65 Å and 6 Se at 2.66 to 3.00 Å."}, "r2SCAN_as_relaxed_by_sites_in_the_supercell_eV": {"64": 0.29, "128": 0.29, "64, for the larger cell's form and saddle": 0.29}, "structures": {"about": "The cells are the host's r²SCAN ones. The atoms are those within 4.5 Å of the guest, in Å from it, as r²SCAN relaxed them. The saddle needn't lie beside the lowest form.", "space_group": "F-43m (216)", "conventional_cell_ang": [[5.666, 0.0, 0.0], [0.0, 5.666, 0.0], [0.0, 0.0, 5.666]], "supercell_ang": [[0.0, 11.332, 11.332], [11.332, 0.0, 11.332], [11.332, 11.332, 0.0]], "lowest_form": ["Cu 0.00 0.00 0.00", "Se 1.42 1.43 -1.45", "Se 1.42 -1.45 1.43", "Se -1.46 1.43 1.43", "Se -1.45 -1.44 -1.44", "Zn 2.87 -0.01 -0.01", "Zn -0.02 2.89 -0.01", "Zn -0.02 -0.01 2.89", "Zn -0.02 -0.01 -2.91", "Zn -0.02 -2.91 -0.01", "Zn -2.92 -0.01 -0.01"], "highest_saddle": ["Cu 0.00 0.00 0.00", "Zn -1.53 1.35 -1.50", "Zn 1.51 1.34 1.53", "Zn 1.46 -1.64 -1.45", "Zn -1.47 -1.64 1.48", "Se -0.01 2.66 0.01", "Se -0.01 -0.15 -2.81", "Se 2.81 -0.15 0.02", "Se -2.82 -0.15 0.01", "Se 0.00 -0.16 2.84", "Se 0.00 -3.00 0.02"]}, "warnings_in_any_run_including_those_set_aside": {"cutoff_below_recommended": "The cutoff of 420 eV is below the recommended 500 eV.", "lost_moment": "An atom or the cell lost its initial magnetic moment."}, "run_times": ["a first look at one charge, with several r²SCAN relaxations side by side, in our DFT code (65 atoms): 1,064 s on 16 vCPUs (AMD EPYC).", "a stretch of the search, which is many r²SCAN relaxations and elastic bands, in our DFT code, 2 runs (65 to 129 atoms): 1,135 to 3,561 s each on 16 vCPUs (AMD EPYC).", "r²SCAN single point, in our DFT code, 2 runs (65 atoms): 90 to 99 s each on 16 vCPUs (AMD EPYC).", "r²SCAN single point, at the higher cutoff and on the finer mesh, in our DFT code, 2 runs (129 atoms): 196 to 240 s each on 16 vCPUs (AMD EPYC).", "relaxations in r²SCAN and then in HSE06, in our DFT code (65 atoms): 360 s on 16 vCPUs (AMD EPYC).", "elastic bands in r²SCAN and then in HSE06, with their ends' relaxations, in our DFT code (65 atoms): 972 s on 16 vCPUs (AMD EPYC).", "elastic bands in r²SCAN and then in HSE06, with their ends' relaxations, in our DFT code (65 atoms): 1,098 s on 32 vCPUs (AMD EPYC).", "HSE06 single point, in our DFT code (65 atoms): 284 s on 16 vCPUs (AMD EPYC).", "r²SCAN single points that test a closed shell against spin-polarised states, in our DFT code, 3 runs (65 to 129 atoms): 137 to 343 s each on 16 vCPUs (AMD EPYC)."]}